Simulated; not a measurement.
{"formula": "ZnSbO2Br", "space_group": "P2_1/m", "property": "electric field gradients and quadrupole couplings", "method": {"name": "r²SCAN+rVV10", "program": "dft", "known_error": "In our tests on 74 crystals, 83 quadrupole couplings of various elements lay typically 10% from the measured ones, and within 25% four times in five, though small ones can be far off."}, "notes": ["The gradients are for atoms at rest. Vzz is the tensor's principal value of largest size. A coupling is the size of eQVzz/h, for the isotope's tabulated quadrupole moment Q (Stone, IAEA, INDC(NDS)-0833, 2021). A site's number counts its element's sites in the structure's order.", "Spin–orbit coupling is left out, which can move the gradients at and beside Sb. In our tests it moved some heavy elements' by next to nothing, and Bi's in Bi₂Se₃ by over half.", "The remaining notes are on the crystal's structure and ground state.", "The gap in r²SCAN+rVV10 is typically 20 to 30% too narrow, by our tests."], "structure": {"cell": {"a": 6.643, "b": 4.024, "c": 6.978, "beta": 91.06}, "sites": [["Zn", "2e", 0.1046, 0.25, 0.1276], ["Sb", "2e", 0.1757, 0.25, 0.62], ["O", "2e", 0.006, 0.25, 0.8559], ["O", "2e", 0.9532, 0.25, 0.399], ["Br", "2e", 0.4482, 0.25, 0.2175]], "relaxed_in": "r²SCAN+rVV10", "starting_structure": "a calculated one from the Alexandria database"}, "values": {"sites": {"Zn": {"Vzz_1e21_V_per_m2": -3.27, "asymmetry": 0.52, "isotope": "67Zn", "quadrupole_coupling_size_MHz": 9.65, "highest_NQR_line_MHz": 2.76}, "Sb": {"Vzz_1e21_V_per_m2": -30.0, "asymmetry": 0.32, "isotope": "121Sb", "quadrupole_coupling_size_MHz": 394, "highest_NQR_line_MHz": 116}, "O1": {"Vzz_1e21_V_per_m2": 5.16, "asymmetry": 0.3, "isotope": "17O", "quadrupole_coupling_size_MHz": 3.2, "highest_NQR_line_MHz": 0.942}, "O2": {"Vzz_1e21_V_per_m2": -3.32, "asymmetry": 0.64, "isotope": "17O", "quadrupole_coupling_size_MHz": 2.05, "highest_NQR_line_MHz": 0.576}, "Br": {"Vzz_1e21_V_per_m2": 27.3, "asymmetry": 0.15, "Vzz_axis": "towards a neighbouring Zn", "isotope": "79Br", "quadrupole_coupling_size_MHz": 204, "highest_NQR_line_MHz": 102}}}, "ground_state": {"method": "r²SCAN+rVV10", "program": "dft", "energy_above_hull_meV_per_atom": 32, "magnetic_order": "none"}, "notes_on_the_results": {"notes": ["By Löwdin's projections, Br's p orbital along the axis of Vzz holds 1.75 electrons, and the two across it 1.92 each on average. These counts move charge from anions to cations, so they compare only between sites with like neighbours, and to about 0.03 electron. In our tests an imbalance of under 0.2 electron followed the gradient poorly."]}, "run_times": {"this_property": ["r²SCAN+rVV10 single point with electric field gradients (10 atoms, 216 k-points): 11 s on 16 vCPUs (Intel Xeon).", "r²SCAN+rVV10 single point (10 atoms, 216 k-points): 27 s on 16 vCPUs (Intel Xeon).", "Together these used 10 vCPU-minutes."]}}